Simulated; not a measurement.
{"formula": "MnTi4S8", "space_group": "C2/m", "property": "relaxed structure and formation energy", "method": {"name": "r²SCAN", "program": "dft", "known_error": "On magnetic metals in our tests, it missed measured formation enthalpies by 0.08 eV per atom and volumes by 2% on average. Its competing phases and elements may have used one too. Put on one zero, their energies agreed within 0.13 meV per atom in nine of ten, but about one magnetic run in fifty ended in another state."}, "notes": ["A learned potential took the relaxation's first steps, and DFT finished it. No distortion of lower symmetry was looked for, except any that an order of spins or orbitals brings, so the crystal may be unstable against one.", "The hull is built from a list of measured and predicted phases of these elements, in the same method. Most of those were relaxed by a learned potential and then loosely by DFT, which in a few left the potential's cell as it was.", "In our tests the cohesive energies of 22 transition metals missed by 0.4 eV per atom on average, and a compound carries its elements' errors in proportion.", "The states at the Fermi level are averaged over about 0.1 eV.", "A label such as Ti1 counts that element's sites, in the structure's order.", "The formation energy is relative to antiferromagnetic δ-Mn (lower in r²SCAN than its usual form), ω-Ti (lower in r²SCAN than its usual form) and orthorhombic S₈.", "Without a U, r²SCAN can turn an insulating sulfide or selenide with moments into a metal, as r²SCAN did GaV₄S₈ in our tests, though most such metals had no gap in HSE06 either.", "r²SCAN can give a metal moments that are too large, or that the real one lacks, and can choose the wrong order."], "caution": "Some of these results are doubtful; see the notes after them.", "values": {"formation_energy_eV_per_atom": -1.513, "energy_above_hull_meV_per_atom": 0, "cohesive_energy_eV_per_atom": 5.02, "band_gap_eV": 0.0, "states_at_fermi_level_per_eV_per_atom": 0.35, "unenhanced_sommerfeld_coefficient_mJ_per_K2_per_mol_of_atoms": 0.82, "density_g_per_cm3": 3.44, "volume_Å3_per_atom": 18.67, "magnetic_order": "ferrimagnetic", "kind_of_order_is_decided_in_this_method": false, "net_moment_μB_per_formula_unit": 3.25, "dimensions_of_bonding": 3, "is_polar": false, "nearest_neighbours_Å": {"Ti–S": 2.4, "Mn–S": 2.51}, "neighbours": {"Mn": "6 S (4 at 2.51 and 2 at 2.52 Å) and 2 Ti at 3.04 Å [MnS₆ octahedron, angles 86 to 94°]", "Ti1": "6 S (2 at 2.40, 2 at 2.45 and 2 at 2.46 Å) [TiS₆ octahedron]", "Ti2": "6 S at 2.40 to 2.48 Å and 1 Mn at 3.04 Å [TiS₆ octahedron]", "S1": "3 Ti (2 at 2.46 and 1 at 2.48 Å) and 1 Mn at 2.52 Å", "S2": "3 Ti at 2.40 Å", "S3": "3 Ti (1 at 2.44, 1 at 2.45 and 1 at 2.47 Å) and 1 Mn at 2.51 Å"}, "shortest_distances_of_other_pairs_Å": {"Ti–Ti": 3.31}, "lowest_mixture_of_other_formulas": [{"formula": "MnTi3S6", "space_group": "R-3", "share_of_atoms": 0.513, "formation_energy_eV_per_atom": -1.509, "structure_is_by_analogy": true}, {"formula": "MnTi6S12", "space_group": "C2/m", "share_of_atoms": 0.487, "formation_energy_eV_per_atom": -1.508, "structure_is_by_analogy": true}], "energy_above_that_mixture_meV_per_atom": -5}, "structure": {"cell": {"a": 11.897, "b": 6.875, "c": 8.363, "beta": 134.78}, "sites": [["Mn", "2a", 0, 0, 0], ["Ti", "4h", 0, 0.2594, 0.5], ["Ti", "4i", 0.2585, 0, 0.0061], ["S", "4i", 0.031, 0, 0.3302], ["S", "4i", 0.4617, 0, 0.6664], ["S", "8j", 0.2132, 0.2478, 0.1691]], "relaxed_in": "r²SCAN", "before_relaxation": {"source": "a guess, made by putting other elements into another crystal's structure, and relaxing or resizing it with learned potentials", "space_group": "C2/m", "cell": {"a": 11.675, "b": 6.875, "c": 8.303, "beta": 134.11}, "sites": [["Mn", "2a", 0, 0, 0], ["Ti", "4h", 0, 0.2599, 0.5], ["Ti", "4i", 0.2602, 0, 0.0067], ["S", "4i", 0.0322, 0, 0.3304], ["S", "4i", 0.4583, 0, 0.6655], ["S", "8j", 0.2123, 0.2481, 0.1701]]}}, "notes_on_the_results": {"notes": ["Through its 6 S, Mn shares faces with 2 Ti, and corners with 12 Ti. Through its 6 S, Ti1 shares edges with 6 Ti, and corners with 4 Mn. Through its 6 S, Ti2 shares a face with 1 Mn, edges with 6 Ti, and corners with 2 Mn.", "Learned potentials relaxed some other structures of this formula and put them higher, and DFT didn't calculate them. The nearest is in space group P-3m1, and is estimated to lie about 75 meV per atom higher.", "The relaxed crystal is itself among the listed phases, one built by analogy with a form of FeTi₄S₈.", "The magnetic order is undecided, since the lowest states are too close to rank with confidence."]}, "run_times": {"relaxation_and_ground_state": ["The learned potential PET-OMat, first guess at the structure, which DFT may not use (13 atoms): 14 s on 4 vCPUs (AMD EPYC).", "r²SCAN single point (13 atoms, 45 k-points, spin-polarised): 21 s on 4 vCPUs (AMD EPYC).", "r²SCAN single point, 11 runs (spin-polarised): from 9 s (13 atoms, 6×6×6 k-mesh, light settings) to 99 s (52 atoms, 98 k-points) on 16 vCPUs (AMD EPYC), summing to 5.5 min.", "r²SCAN relaxation, 3 runs (spin-polarised, 6 steps): from 31 s (13 atoms, 180 k-points) to 84 s (52 atoms, 48 k-points) on 16 vCPUs (AMD EPYC), summing to 2.8 min.", "r²SCAN single point with band energies, 2 runs (13 atoms, 392 k-points, spin-polarised): 30 s (bands at 25 k-points) and 43 s (bands at 242 k-points) on 16 vCPUs (AMD EPYC).", "Together these used 2.6 vCPU-hours."]}}